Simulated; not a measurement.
{"formula": "MgCdTe2", "space_group": "R3m", "property": "second-order optical susceptibility", "method": {"name": "r²SCAN perturbation theory to third order, for the electrons at low frequency with the ions held, on the structure from r²SCAN+rVV10", "program": "The DFT code, with our own scripts for the figures over directions", "known_error": "In our tests on 17 crystals with gaps over 1.5 eV in r²SCAN, a main entry was typically 15% from the one measured with infrared light and at worst 3 times it, in NaNO₂, and small entries were far rougher."}, "notes": ["The response has local fields but no excitons, and keeps r²SCAN's own gap, which is about 1.9 eV on its k-mesh, though a mesh can miss the band edges.", "d is half of χ⁽²⁾, in Voigt's notation with x along a and z along c. Symmetry, and Kleinman's at low frequency, gives the entries that aren't listed, and all change sign in the inverted crystal.", "A powder's d is Kurtz and Perry's root mean square over orientations, which ignores phase matching. The largest d is a size, without its sign.", "The values leave out spin–orbit coupling.", "The remaining notes are on the crystal's structure and ground state.", "The gap in r²SCAN+rVV10 is typically 20 to 30% too narrow, by our tests.", "With spin–orbit coupling a gap in r²SCAN+rVV10 is usually too narrow, so it needn't be nearer the real one than the gap without."], "values": {"powder_d_pm_per_V": 25.2, "largest_d_with_pump_and_harmonic_polarised_alike_pm_per_V": 36.0, "light_polarised_for_that_d": "at θ = 71° from z and φ = −30° from x", "d_pm_per_V": {"d33": -29.0, "d22": 26.9, "d31": 16.3}, "refractive_indices_for_light_polarised": {"across c": 2.473, "along c": 2.451}, "miller_ratio_pm_per_V": 0.192}, "structure": {"cell": {"a": 4.585, "c": 22.402}, "sites": [["Mg", "3a", 0, 0, 0], ["Cd", "3a", 0, 0, 0.4986], ["Te", "3a", 0, 0, 0.3725], ["Te", "3a", 0, 0, 0.8756]], "relaxed_in": "r²SCAN+rVV10", "starting_structure": "a calculated one from the Alexandria database"}, "ground_state": {"method": "r²SCAN+rVV10", "program": "dft", "energy_above_hull_meV_per_atom": 2, "magnetic_order": "none"}, "notes_on_the_results": {"notes": ["Miller's ratio is the powder's d over the cube of the mean linear susceptibility. The run bounds its own numerical error at 0.93 pm/V in an entry of d."]}, "run_times": {"this_property": ["r²SCAN DFPT Raman tensors and χ⁽²⁾ with their ground state (4 atoms, 5×5×5 k-mesh, 10×10×10 k-mesh for the field's response in a reduced basis): 11 min on 16 vCPUs (AMD EPYC)."]}}